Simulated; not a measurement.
{"formula": "La7Ag", "space_group": "Fm-3m", "property": "orbital make-up of the electronic states", "method": {"name": "r²SCAN, with Löwdin's projections of the states", "program": "our DFT code", "known_error": "In our tests on 61 crystals, our DFT code and VASP agreed within 0.05 eV on a centre and 1 point on a share nine times in ten, but another choice of orbitals often changes a share by 10 to 60% of itself, and typically moves a centre by 0.1 eV, or by 0.3 for an early metal's d and 0.7 for a metal's p."}, "notes": ["Our DFT code projects the states on free atoms' orbitals, made orthogonal by Löwdin's method, and our own script averages over energy, so counts and shares are approximate.", "A shell's centre is the mean energy of the middle 80% of its filled states, over all its element's atoms, and its marks are the means around their 10% and 90% points. Its count includes its share of the bonds, so a formally empty shell has one too.", "Energies are from the Fermi level, and states are counted down to −12 eV, or −17 for La 5d. A shell may have gaps between its marks, so its centre is a mean and needn't be a level. Weight in a distant band can pull a mark far out, and the centre too.", "Densities of states are of both spins, and are converged to about 5%, except beside narrow peaks and in dips. Those at the Fermi level are averaged over about 0.1 eV, so beside a steep edge they take in its tail.", "The rest of the states lies in shells that aren't named, such as most elements' outer s, or in no orbital, as between the atoms. Most metals' empty p shells aren't projected on, so their neighbours' counts and shares take in part of that weight.", "The d shell of La is wide enough to take in part of the neighbours' states, so its weight in the filled states and at the Fermi level can be too high.", "The f shell of La is empty in the free atom, so its count is mixed in from other states, and its weight in the filled states and at the Fermi level depends much on the projection."], "structure": {"cell": {"a": 10.241}, "sites": [["La", "4a", 0, 0, 0], ["La", "24d", 0, 0.25, 0.25], ["Ag", "4b", 0.5, 0.5, 0.5]], "relaxed_in": "r²SCAN", "starting_structure": "a calculated one from the Alexandria database"}, "values": {"filled_shells": {"La 5d": {"electrons_per_atom": 2.4, "centre_eV": -0.87, "lower_mark_eV": -2.1, "upper_mark_eV": -0.2}, "La 4f": {"electrons_per_atom": 0.1, "centre_eV": -0.59, "lower_mark_eV": -1.6, "upper_mark_eV": -0.1}, "Ag 4d": {"electrons_per_atom": 9.8, "centre_eV": -4.25, "lower_mark_eV": -4.3, "upper_mark_eV": -4.2}}, "states_at_the_fermi_level_per_eV_per_atom": 1.19, "mean_states_per_eV_per_atom_in_ranges_from_the_fermi_level": {"−1.5 to 0 eV": 1.44, "−0.3 to 0 eV": 1.57, "0 to 0.3 eV": 1.06, "0 to 1.5 eV": 1.57}, "shares_at_the_fermi_level_percent": {"La 5d": 80, "La 4f": 9, "Ag 4d": 1, "the rest": 11}, "states_at_the_fermi_level_per_eV_per_atom_of_its_element": {"La 5d": 1.08, "La 4f": 0.12, "Ag 4d": 0.1}}, "ground_state": {"method": "r²SCAN", "program": "our DFT code", "energy_above_hull_meV_per_atom": 79, "magnetic_order": "none"}, "notes_on_the_results": {"notes": ["Within 1.5 eV of the Fermi level the density of states, per eV and atom and averaged over about 0.1 eV, is highest (1.95) at +1.35 eV. Within 1.5 eV of the Fermi level it is lowest (1.04) at +0.15 eV."]}, "run_times": {"this_property": ["Our DFT code, r²SCAN single point with density of states (8 atoms, 6×6×6 k-mesh, 11×11×11 k-mesh for the density of states): 44 s on 4 vCPUs (Intel Xeon)."]}}